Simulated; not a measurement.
{"formula": "Rb3IO5", "space_group": "Cmcm", "property": "band gap", "method": {"name": "HSE06, without phonons or spin–orbit coupling, but for the values that name the coupling", "program": "dft", "known_error": "In our tests on 150 semiconductors to which it gave 1 to 4 eV, HSE06 missed the measured gap by 0.3 eV on average, and was up to about 1 eV too narrow in ionic ones."}, "notes": ["The change that spin–orbit coupling makes to the gap is from HSE06 made self-consistent with it."], "values": {"band_gap_eV": 3.9, "gap_type": "direct", "valence_top_at": "Γ", "conduction_bottom_at": "Γ", "least_direct_gap_eV": 3.9, "band_gap_with_spin_orbit_eV": 3.91, "least_direct_gap_with_spin_orbit_eV": 3.91}, "structure": {"cell": {"a": 9.315, "b": 8.506, "c": 8.828}, "sites": [["Rb", "4c", 0, 0.197, 0.25], ["Rb", "8e", 0.2679, 0, 0], ["I", "4c", 0, 0.7369, 0.25], ["O", "4c", 0, 0.5216, 0.25], ["O", "8f", 0, 0.1639, 0.566], ["O", "8g", 0.1999, 0.741, 0.25]], "relaxed_in": "r²SCAN", "starting_structure": "a calculated one from the Materials Cloud three-dimensional crystals database, as copied in the data set Massive Atomic Diversity"}, "ground_state": {"method": "r²SCAN", "program": "dft", "energy_above_hull_meV_per_atom": 0, "band_gap_eV": 2.7, "band_gap_with_spin_orbit_eV": 2.71, "magnetic_order": "none"}, "run_times": {"this_property": ["HSE06 single point, 2 runs (18 atoms): 9 s (16 k-points) and 19 s (32 k-points) on 16 vCPUs (AMD EPYC).", "HSE06+SOC single point (18 atoms, 16 k-points): 66 s on 16 vCPUs (AMD EPYC).", "Together these used 25 vCPU-minutes."]}}